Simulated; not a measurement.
{"formula": "YNi4Si", "space_group": "Cmmm", "property": "relaxed structure and formation energy", "method": {"name": "r²SCAN", "program": "dft", "known_error": "On alloys and other crystals with few anions or none in our tests, it missed measured formation enthalpies by 0.05 eV per atom and volumes by 1.5% on average."}, "notes": ["A learned potential took the relaxation's first steps, and DFT finished it. No distortion of lower symmetry was looked for, except any that an order of spins or orbitals brings, so the crystal may be unstable against one.", "The hull is built from a list of measured and predicted phases of these elements, in the same method. Most of those were relaxed by a learned potential and then loosely by DFT, which in a few left the potential's cell as it was.", "In our tests the cohesive energies of 22 transition metals missed by 0.4 eV per atom on average, and a compound carries its elements' errors in proportion.", "The states at the Fermi level are averaged over about 0.1 eV.", "A label such as Ni1 counts that element's sites, in the structure's order.", "The formation energy is relative to hcp Y (ferromagnetic in r²SCAN, unlike the real metal; the moments lower it by about 40 meV per atom), ferromagnetic fcc Ni and diamond Si.", "Our list of phases has no other structure of this formula, so none was compared."], "values": {"formation_energy_eV_per_atom": -0.588, "energy_above_hull_meV_per_atom": 0, "cohesive_energy_eV_per_atom": 5.15, "band_gap_eV": 0.0, "states_at_fermi_level_per_eV_per_atom": 0.59, "unenhanced_sommerfeld_coefficient_mJ_per_K2_per_mol_of_atoms": 1.39, "density_g_per_cm3": 7.32, "volume_Å3_per_atom": 13.3, "magnetic_order": "none", "dimensions_of_bonding": 3, "is_polar": false, "nearest_neighbours_Å": {"Ni–Si": 2.34, "Y–Ni": 2.77}, "neighbours": {"Y": "14 Ni (2 at 2.77, 4 at 2.82 and 8 at 3.09 Å) and 4 Si at 3.19 Å", "Ni1": "2 Si at 2.39 Å, 6 Ni (4 at 2.44 and 2 at 2.51 Å) and 4 Y at 3.09 Å", "Ni2": "2 Si at 2.34 Å, 7 Ni (4 at 2.44, 1 at 2.57 and 2 at 2.92 Å) and 3 Y (1 at 2.77 and 2 at 2.82 Å)", "Si": "8 Ni (4 at 2.34 and 4 at 2.39 Å) and 4 Y at 3.19 Å [icosahedron]"}, "shortest_distances_of_other_pairs_Å": {"Y–Y": 3.91, "Si–Si": 3.91}, "lowest_mixture_of_other_formulas": [{"formula": "YNi3Si2", "space_group": "C2/m", "share_of_atoms": 0.5, "formation_energy_eV_per_atom": -0.774, "structure_is_from": "Alexandria"}, {"formula": "YNi5", "space_group": "P6/mmm", "share_of_atoms": 0.5, "formation_energy_eV_per_atom": -0.292, "structure_is_from": "the Materials Project"}], "energy_above_that_mixture_meV_per_atom": -55}, "structure": {"cell": {"a": 5.028, "b": 8.115, "c": 3.912}, "sites": [["Y", "2a", 0, 0, 0], ["Ni", "4f", 0.25, 0.25, 0.5], ["Ni", "4i", 0, 0.3416, 0], ["Si", "2c", 0.5, 0, 0.5]], "relaxed_in": "r²SCAN", "before_relaxation": {"source": "a calculated one from the Materials Project", "space_group": "Cmmm", "cell": {"a": 5.026, "b": 8.118, "c": 3.909}, "sites": [["Y", "2a", 0, 0, 0], ["Ni", "4f", 0.25, 0.25, 0.5], ["Ni", "4i", 0, 0.3413, 0], ["Si", "2c", 0.5, 0, 0.5]]}}, "notes_on_the_results": {"notes": ["The relaxed crystal is itself among the listed phases, one from the Materials Project, and the Materials Project or the COD lists a sample in its space group.", "No lower state came from starting with parallel or opposed spins."]}, "run_times": {"relaxation_and_ground_state": ["r²SCAN single point, 11 runs: from 5 s (6 atoms, 512 k-points, light settings) to 98 s (6 atoms, 420 k-points, spin-polarised, light settings) on 4 vCPUs, summing to 7.4 min.", "r²SCAN single point (12 atoms, 256 k-points, spin-polarised, light settings): 27 s on 16 vCPUs (AMD EPYC).", "r²SCAN relaxation (6 atoms, 504 k-points, 4 steps): 32 s on 4 vCPUs (Intel Xeon 6975P-C).", "r²SCAN single point with band energies (6 atoms, 576 k-points, bands at 428 k-points): 49 s on 4 vCPUs (AMD EPYC 9R45).", "Together these used 42 vCPU-minutes."]}}